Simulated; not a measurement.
{"formula": "Ca3Al3NbSi2O14", "space_group": "P321", "property": "elastic stiffness", "method": {"name": "r²SCAN, from the stresses under strains of about 1% with the atoms relaxed, at 0 K", "program": "dft", "known_error": "In our tests of r²SCAN on semiconductors and insulators without moments, the bulk modulus was typically 6% from the measured one (167 crystals), and the shear modulus 4%, mostly too high (57)."}, "notes": ["The constants are the independent ones, in Voigt's notation, with x along a and y in the plane of a and b.", "The first three moduli are a polycrystal's, as Hill's means of Reuss's and Voigt's bounds, and they give the sound speeds and the Debye temperature. The hydrostatic bulk modulus is a single crystal's, in the limit of zero pressure. The minimum conductivity is Cahill's estimate of what vibrations alone would carry in the same solid fully disordered, at high temperature, and isn't the crystal's.", "An elastically stable crystal can still have unstable vibrations.", "The remaining notes are on the crystal's structure and ground state.", "In a wide-gap oxide of Ti, V, Nb, Ta, Mo or W, the gap in r²SCAN is typically 0 to 15% below the measured edge of absorption, by our tests."], "values": {"bulk_modulus_GPa": 113, "shear_modulus_GPa": 50.5, "young_modulus_GPa": 132, "poisson_ratio": 0.31, "elastically_stable": true, "elastic_constants_GPa": {"C11": 163, "C12": 73.7, "C13": 79.6, "C33": 240, "C44": 50.2, "C14": -1.7}, "density_g_per_cm3": 3.49, "hydrostatic_bulk_modulus_GPa": 111, "bulk_modulus_bounds_GPa": [111, 115], "shear_modulus_bounds_GPa": [49.9, 51.2], "universal_anisotropy_index": 0.17, "bulk_over_shear_modulus": 2.23, "young_moduli_along_x_y_z_GPa": [120, 120, 186], "linear_compressibilities_along_x_y_z_per_TPa": [3.63, 3.63, 1.76], "longitudinal_sound_speed_km_per_s": 7.18, "transverse_sound_speed_km_per_s": 3.8, "mean_sound_speed_km_per_s": 4.25, "debye_temperature_K": 555, "minimum_lattice_thermal_conductivity_W_per_m_K": 1.6}, "structure": {"cell": {"a": 8.01, "c": 4.912}, "sites": [["Ca", "3e", 0.4232, 0, 0], ["Al", "3f", 0.7435, 0, 0.5], ["Nb", "1a", 0, 0, 0], ["Si", "2d", "1/3", "2/3", 0.4558], ["O", "2d", "1/3", "2/3", 0.7812], ["O", "6g", 0.0904, 0.2269, 0.7579], ["O", "6g", 0.155, 0.6835, 0.3197]], "relaxed_in": "r²SCAN", "starting_structure": "a calculated one from the Materials Cloud three-dimensional crystals database, as copied in the data set Massive Atomic Diversity"}, "ground_state": {"method": "r²SCAN", "program": "dft", "energy_above_hull_meV_per_atom": 17, "magnetic_order": "none"}, "run_times": {"this_property": ["r²SCAN relaxation in a fixed cell for the elastic constants, 5 runs (23 atoms, 72 k-points): from 17 s (3 steps) to 88 s (7 steps) on 16 vCPUs, summing to 4.5 min."]}}